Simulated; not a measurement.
{"formula": "LiTiF5", "space_group": "C2/c", "property": "refractive index and optical absorption", "method": {"name": "r²SCAN by independent particles, moved to HSE06's gap, without excitons, local fields, phonons or spin–orbit coupling", "program": "dft", "known_error": "In our tests on 54 crystals with direct gaps over 1.2 eV, it missed the refractive index measured below the gap by 3% on average, while Abbe numbers were about a quarter too high, and absorption near the edge was often only half the measured."}, "notes": ["The onsets share the error of HSE06's gap. We have no test on such crystals, and in our tests on other compounds of early transition metals HSE06 was usually wider than the measured gap, mostly an edge of absorption, by 0.4 to 1.0 eV.", "The remaining notes are on the crystal's structure and ground state.", "The gap of a halide in r²SCAN is typically 25 to 35% too narrow, by our tests."], "structure": {"cell": {"a": 8.129, "b": 6.733, "c": 7.559, "beta": 118.66}, "sites": [["Li", "4e", 0, 0.4414, 0.25], ["Ti", "4a", 0, 0, 0], ["F", "4e", 0, 0.9296, 0.25], ["F", "8f", 0.0299, 0.2632, 0.4564], ["F", "8f", 0.2445, 0.4653, 0.861]], "relaxed_in": "r²SCAN", "starting_structure": "a calculated one from the Alexandria database"}, "values": {"refractive_index_at_long_wavelengths": 1.53, "electronic_permittivity": 2.33, "refractive_index_at_589_nm": 1.54, "refractive_index_at_589_nm_by_polarisation": {"along c": 1.48, "along b": 1.57, "perpendicular to the bc plane": 1.58}, "birefringence_at_long_wavelengths": 0.092, "birefringence_at_589_nm": 0.099, "abbe_number": 44, "onset_of_direct_absorption_at_1_per_μm_eV": 6.57, "onset_above_band_gap_eV": 0.19, "onset_of_direct_absorption_at_10_per_μm_eV": 6.94, "direct_absorption_at_589_nm_per_μm": 0, "efficiency_of_an_ideal_solar_cell_0.5_μm_thick_by_direct_absorption_percent": 0.0}, "ground_state": {"method": "r²SCAN", "program": "dft", "energy_above_hull_meV_per_atom": 12, "magnetic_order": "none"}, "notes_on_the_results": {"notes": ["Every transition is moved up by 1.64 eV, which makes the least direct gap 6.41 eV, as in HSE06. The band gap in HSE06 is 6.38 eV, and without phonons nothing is absorbed between the two.", "The transition across r²SCAN's least direct gap, at Γ, is forbidden or nearly so: its Kane energy 2|p|²/m is under 0.01 eV. The first transition at that point whose mean Kane energy is 1 eV or more lies 2.34 eV higher.", "Some polarisation reaches 1 per μm at 6.54 eV, and at 6.82 eV all of them do, a spread of 0.28 eV. The first polarisation lies along b and the last at 16° from c, 90° apart. In between, the strongest absorption falls back to 1.4 per μm, at 6.68 eV.", "Up to 13 eV, the mean ε₂, smoothed by 0.1 eV, has peaks of 5.3 at 7.6 eV, 1.4 at 8.8 eV and 4.0 at 11.5 eV."]}, "run_times": {"this_property": ["HSE06 single point with band energies (14 atoms, 32 k-points, bands at 2 k-points): 13 s on 16 vCPUs (AMD EPYC).", "r²SCAN single point with independent-particle optics (14 atoms, 100 k-points, 101 bands, k·p interpolation between the k-points): 73 s on 4 vCPUs (AMD EPYC).", "r²SCAN single point with independent-particle optics (14 atoms, 100 k-points, 1 k-point for the optics, 37 empty bands): 15 s on 4 vCPUs (AMD EPYC).", "Together these used 9.3 vCPU-minutes."]}}